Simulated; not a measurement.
{"formula": "SrV2O6", "space_group": "C2/c", "property": "surface energy and band edges", "of": {"face": "(3 1 0)", "termination": "O, with 2 O at 0.54 Å, V at 0.89 Å, V at 1.37 Å, O at 1.46 Å, O at 2.52 Å, O at 2.91 Å, O at 3.25 Å, Sr at 3.64 Å, 2 O at 3.79 Å, V at 4.14 Å, Sr at 4.45 Å, V at 4.62 Å, O at 4.71 Å and O at 5.18 Å beneath it as cut"}, "method": {"name": "r²SCAN on a slab", "program": "dft"}, "notes": ["The cut isn't flat, but goes round some atoms.", "The cut breaks 6.1 Sr–O (2.44 Å) bonds per nm², for the two new faces together.", "The slab is bare and stoichiometric. A learned potential (PET-OMat) chose its cut and starting positions, from which r²SCAN relaxed it, with its middle held.", "The remaining notes are on the crystal's structure and ground state.", "In our tests on thirteen oxides of pentavalent V, the gap in r²SCAN was from 13% narrower than the measured one to 30% wider, and more often wider."], "caution": "Some of these results are doubtful; see the notes after them.", "structure": {"cell": {"a": 10.845, "b": 10.483, "c": 5.916, "beta": 109.01}, "sites": [["Sr", "4e", 0, 0.1231, 0.25], ["V", "8f", 0.2013, 0.4263, 0.2308], ["O", "8f", 0.1366, 0.0597, 0.6651], ["O", "8f", 0.1408, 0.4942, 0.45], ["O", "8f", 0.1598, 0.2757, 0.2019]], "relaxed_in": "r²SCAN", "starting_structure": "a calculated one from the Alexandria database", "slab": {"atoms": 108, "thickness_A": 19.5, "surface_cell": {"a": 5.92, "b": 16.63, "gamma": 83.9}}}, "values": {"surface_energy_J_per_m2": null, "ionisation_energy_eV": null, "electron_affinity_eV": null}, "ground_state": {"method": "r²SCAN", "program": "dft", "energy_above_hull_meV_per_atom": 22, "magnetic_order": "none"}, "notes_on_the_results": {"notes": ["More than 3.5 Å below the face, neighbouring atoms move 1.1 Å against each other as the slab relaxes, so it may no longer be a piece of this crystal. So its figures are unreliable, and none is given as a value.", "The remaining notes are on the crystal's structure and ground state.", "The crystal lies 22 meV per atom above another structure of this formula, a measured one (COD 1540209) in space group Pnma."], "on_the_method": {"known_error": "None applies, since it gives no value."}}, "run_times": {"this_property": ["The learned potential PET-OMat, first guess at the structure, which DFT may not use (18 atoms): 17 s on 4 vCPUs (AMD EPYC).", "The learned potential PET-OMat, screening and relaxations of candidate slabs, 3 runs (at most 128 atoms): from 3.3 min (1 face) to 12 min (14 faces) on 16 vCPUs (AMD EPYC), summing to 21 min.", "r²SCAN relaxation in a fixed cell, 5 runs (cell with vacuum): from 22 s (54 atoms, 6 k-points, 7 steps) to 87 s (108 atoms, 3 k-points, 11 steps) on 16 vCPUs, summing to 4.4 min.", "r²SCAN single point, 5 runs (cell with vacuum): from 17 s (36 atoms, 12 k-points) to 79 s (108 atoms, 8 k-points) on 16 vCPUs (AMD EPYC), summing to 3.1 min.", "r²SCAN single point, 4 runs: from 18 s (18 atoms, 40 k-points) to 31 s (36 atoms, 6 k-points, cell with vacuum) on 4 vCPUs (AMD EPYC), summing to 96 s.", "r²SCAN single point with band energies, 2 runs (8 k-points, cell with vacuum): 37 s (54 atoms, bands at 18 k-points) and 2.9 min (108 atoms, bands at 22 k-points) on 16 vCPUs (AMD EPYC).", "r²SCAN single point with band energies, 2 runs (18 atoms, bands at 1 k-point): 8 s (18 k-points) and 9 s (24 k-points) on 4 vCPUs (AMD EPYC).", "HSE06 single point with band energies (18 atoms, 18 k-points, bands at 3 k-points): 18 s on 16 vCPUs (AMD EPYC).", "HSE06 single point (36 atoms, 6 k-points, cell with vacuum): 67 s on 16 vCPUs (AMD EPYC).", "Together these used 9.0 vCPU-hours.", "These runs were for 3 cuts of its faces together."]}}